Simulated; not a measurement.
{"formula": "YbMg2RuH8", "space_group": "P-3m1", "property": "refractive index and optical absorption", "method": {"name": "r²SCAN by independent particles, moved to HSE06's gap, without excitons, local fields, phonons or spin–orbit coupling", "program": "dft", "known_error": "We have no test on compounds of ytterbium, and in our tests on 54 other crystals with direct gaps over 1.2 eV, it missed the refractive index measured below the gap by 3% on average."}, "notes": ["The onsets share the error of HSE06's gap. In our tests on two compounds of divalent ytterbium, HSE06's gap without spin–orbit coupling was 0.3 and 0.85 eV narrower than the measured one.", "HSE06 puts ytterbium's filled 4f levels too high, so a gap that starts from them is too narrow, and far too narrow with the coupling.", "The remaining notes are on the crystal's structure and ground state.", "r²SCAN binds trivalent Yb too weakly, by about 0.6 eV for each Yb atom beyond its usual error, and divalent YbCl₂ by 0.4, in our tests against measurement.", "r²SCAN puts ytterbium's filled 4f states too high, so the real gap may be much wider than r²SCAN's."], "caution": "Some of these results are doubtful; see the notes after them.", "values": {"refractive_index_at_long_wavelengths": 2.25, "electronic_permittivity": 5.08, "refractive_index_at_589_nm": 2.66, "refractive_index_at_589_nm_by_polarisation": {"across c": 2.64, "along c": 2.69}, "birefringence_at_long_wavelengths": 0.032, "birefringence_at_589_nm": 0.051, "abbe_number": null, "onset_of_direct_absorption_at_1_per_μm_eV": 2.19, "onset_above_band_gap_eV": 0.25, "onset_of_direct_absorption_at_10_per_μm_eV": 2.25, "direct_absorption_at_589_nm_per_μm": 0, "efficiency_of_an_ideal_solar_cell_0.5_μm_thick_by_direct_absorption_percent": 16.2}, "structure": {"cell": {"a": 4.554, "c": 6.235}, "sites": [["Yb", "1a", 0, 0, 0], ["Mg", "2d", "1/3", "2/3", 0.3617], ["Ru", "1b", 0, 0, 0.5], ["H", "2d", "1/3", "2/3", 0.0576], ["H", "6i", 0.168, 0.832, 0.6655]], "relaxed_in": "r²SCAN", "starting_structure": "a calculated one from the Alexandria database"}, "ground_state": {"method": "r²SCAN", "program": "dft", "energy_above_hull_meV_per_atom": 25, "magnetic_order": "none"}, "notes_on_the_results": {"notes": ["The shift to HSE06's gap, of 1.96 eV, is probably set by d or f levels. It would then be false for the other transitions, and this spectrum far from the real one.", "Every transition is moved up by 1.96 eV, which makes the least direct gap 2.19 eV, as in HSE06. The band gap in HSE06 is 1.94 eV, and without phonons nothing is absorbed between the two.", "The transition across r²SCAN's least direct gap, at M, is weak: its Kane energy 2|p|²/m is 0.05 eV, as a mean over polarisations (0.05 across c and 0.04 along c). That is summed over the 3 transitions within about 0.03 eV of the lowest. No transition at that point up to 3.0 eV higher has a mean Kane energy of 1 eV. But absorption is strong just above that gap, so the transition across the least direct gap doesn't describe the edge.", "Up to 9 eV, the mean ε₂, smoothed by 0.1 eV, has peaks of 3.0 at 2.4 eV and 2.9 at 3.5 eV.", "The mean index doesn't rise from 656 nm to 486, where it is 2.47 and 2.34, so it has no Abbe number.", "Sunlight (AM1.5G) offers 15.9 mA/cm² above the band gap of 1.94 eV, of which a film 500 nm thick on a mirror, with no reflection at its front, absorbs 10.8 by direct transitions. With only the radiative loss of a perfect absorber with that gap, a film's efficiency would be 16.2%. That is as uncertain as the absorption near the edge.", "The shift exceeds the gap that it corrects, so the strength of the absorption near the edge is uncertain. r²SCAN misplaces the f levels of Yb, so the transitions from or to them are unreliable.", "Spin–orbit coupling, which is left out, narrows the least direct gap by 0.61 eV, and may move the onsets by as much. The absorption at 589 nm could then be much stronger. A solar cell's efficiency could be far from this one.", "The remaining notes are on the crystal's structure and ground state.", "Spin–orbit coupling takes the ground state's density of states at the Fermi level from 0.00 to 1.75 per eV per atom."]}, "run_times": {"this_property": ["HSE06 single point with band energies (12 atoms, 144 k-points, bands at 1 k-point): 39 s on 16 vCPUs (Intel Xeon).", "r²SCAN single point with independent-particle optics (12 atoms, 700 k-points, 73 bands, k·p interpolation between the k-points): 25 s on 4 vCPUs (AMD EPYC).", "r²SCAN single point with independent-particle optics (12 atoms, 700 k-points, 1 k-point for the optics, 24 empty bands): 14 s on 4 vCPUs (AMD EPYC).", "Together these used 13 vCPU-minutes."]}}